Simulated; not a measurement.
{"formula": "ScPt3", "space_group": "Pm-3m", "property": "relaxed structure and ground state", "method": {"name": "r²SCAN+rVV10", "program": "dft", "spin_orbit_shift_from": {"band gap": "r²SCAN+rVV10+SOC", "formation energy": "r²SCAN+rVV10+SOC"}, "in_general": "The crystal is relaxed with density functional theory in a plane-wave PAW code, using r²SCAN+rVV10, with spin. That is r²SCAN, a meta-GGA functional, with the nonlocal rVV10 term for dispersion forces. DFT starts from a learned potential's guess (PET-MAD or PET-OMat) where that lies near the starting structure, and from the starting structure too where the guess goes far. A few collinear magnetic orders are tried wherever a moment survives, and the relaxation keeps the starting symmetry unless such an order lowers it. All this is at 0 K, for perfectly ordered crystals, without zero-point energy, spin–orbit coupling or a Hubbard U."}, "values": {"volume_Å3_per_atom": 15.56, "density_g_per_cm3": 16.82, "formation_energy_eV_per_atom": -1.116, "cohesive_energy_eV_per_atom": 6.76, "band_gap_eV": 0.0, "formation_energy_with_spin_orbit_eV_per_atom": -1.085, "band_gap_with_spin_orbit_eV": 0.0, "magnetic_order": "none"}, "structure": {"cell": {"a": 3.963}, "sites": [["Sc", "1a", 0, 0, 0], ["Pt", "3c", 0, 0.5, 0.5]], "relaxed_in": "r²SCAN+rVV10", "starting_structure": "a measured one from the Crystallography Open Database", "before_relaxation": {"space_group": "Pm-3m", "cell": {"a": 3.954}, "sites": [["Sc", "1a", 0, 0, 0], ["Pt", "3c", 0, 0.5, 0.5]]}}, "measured": ["Measured at an unlisted temperature: a = 3.954 Å (Bronger, Journal of the Less-Common Metals 12, 63, 1967; COD 1523300). The relaxed volume is 0.7% larger."], "notes_on_the_results": {"notes": ["Relaxed ScPt₃: space group Pm-3m, 4 atoms in the primitive cell, 15.56 Å³ per atom, 16.82 g/cm³", "Neighbours: Sc has 12 Pt at 2.80 Å [cuboctahedron]. Pt has 4 Sc at 2.80 Å and 8 Pt at 2.80 Å [cuboctahedron]. The shortest Sc–Sc distance is 3.96 Å.", "Formation energy: −1.116 eV per atom, from hcp Sc (space group P6_3/mmc, ferromagnetic in r²SCAN+rVV10, unlike the real metal; the moments lower it by about 40 meV per atom) and fcc Pt (space group Fm-3m).", "Cohesive energy: 6.76 eV per atom, from free atoms. The elements' own are Sc 4.21, Pt 6.12. The calculated values leave out spin–orbit coupling.", "Magnetism: no moments. No lower state came from starting with parallel spins.", "Band gap (r²SCAN+rVV10): none, so it is a metal. The density of states at the Fermi level, averaged over about 0.1 eV, is 0.72 per eV per atom.", "In r²SCAN+rVV10 it is a metal with spin–orbit coupling and without it. The coupling hardly changes the density of states at the Fermi level.", "In r²SCAN+rVV10 the coupling raises the formation energy by 0.031 eV per atom, to −1.085."]}, "run_times": {"this_calculation": ["r²SCAN+rVV10 single point, 4 runs (4 atoms): from 4 s (500 k-points, light settings) to 6 s (500 k-points, spin-polarised, light settings) on 4 vCPUs (AMD EPYC), summing to 19 s.", "r²SCAN+rVV10 relaxation (4 atoms, 686 k-points, 4 steps): 5 s on 4 vCPUs (AMD EPYC).", "r²SCAN+rVV10 relaxation (4 atoms, 3,456 k-points, 5 steps): 7 s on 16 vCPUs (Intel Xeon).", "r²SCAN+rVV10 single point with band energies (4 atoms, 686 k-points, bands at 140 k-points): 5 s on 4 vCPUs (AMD EPYC).", "r²SCAN+rVV10 single point with density of states (4 atoms, 2,000 k-points): 5 s on 4 vCPUs (AMD EPYC).", "r²SCAN+rVV10+SOC single point with density of states (4 atoms, 2,000 k-points): 7 s on 16 vCPUs (Intel Xeon).", "Together these used 6.0 vCPU-minutes."]}}